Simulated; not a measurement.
{"formula": "OsSbSe", "space_group": "P2_1/c", "property": "point defect", "of": {"defect": "P on Se's site"}, "method": {"name": "HSE06 supercell at one k-point, with the atoms held where r²SCAN left them after a search in PBEsol, and corrected for its size", "program": "VASP 6.6.1, with our DFT code for the band gap and the permittivities, and pydefect 0.10.1 for the correction"}, "notes": ["Charges from +1 to −1 were calculated, in a supercell of 48 atoms whose images lie 9.5 Å apart. There, at one mean-value k-point, away from Γ, VASP relaxed eight defect structures with PBEsol, and then, with r²SCAN, the best at each charge that the defect held. A relaxation stops, often at its first step in the second functional, once it is predicted to gain under 4 meV more in the first or 8 meV in the second, and that gain is counted. One that runs out of steps may have up to 50 meV left. The size correction (after Kumagai and Oba) uses a static permittivity of 24 to 26 by axis.", "This method has missed carriers that trap themselves on low-spin Co in its oxides, so it may miss one on Os here, and a level near a band edge may in truth be deeper.", "Only the nearest neighbours are listed, so longer bonds may be left out.", "The remaining notes are on the crystal's structure and ground state.", "The gap in r²SCAN is typically 20 to 30% too narrow, by our tests.", "With spin–orbit coupling a gap in r²SCAN is usually too narrow, so it needn't be nearer the real one than the gap without."], "caution": "Some of these results are doubtful; see the notes after them.", "values": {"host_band_gap_eV": 1.79, "stable_charges": [0, -1], "further_charges_may_be_stable": true, "transition_levels": [{"charges": "0/-1", "above_valence_band_eV": null, "below_conduction_band_eV": null}]}, "structure": {"cell": {"a": 6.414, "b": 6.338, "c": 6.454, "beta": 112.8}, "sites": [["Os", "4e", 0.2131, 0.0053, 0.2001], ["Sb", "4e", 0.3553, 0.635, 0.121], ["Se", "4e", 0.1502, 0.1331, 0.8175]], "relaxed_in": "r²SCAN", "starting_structure": "a calculated one from the Materials Project"}, "ground_state": {"method": "r²SCAN", "program": "our DFT code", "energy_above_hull_meV_per_atom": 0, "magnetic_order": "none"}, "notes_on_the_results": {"notes": ["VASP then ran HSE06 on three of the defect's structures and on the perfect cell, with the atoms held. Those are the states that were stable in r²SCAN or might become so, and the hybrid hasn't tested any other charge. The valence-band top is the perfect cell's highest level, moved by r²SCAN's step from its k-point to the true top, and the gap of 1.8 eV is HSE06's by our DFT code. These values leave out spin–orbit coupling, which narrows the ground state's gap by 0.12 eV.", "A carrier that is widely spread in r²SCAN isn't shown to be localised in the hybrid. In so small a cell its exchange with itself and the size correction then make its level too deep, so that isn't settled. In our tests such acceptors came out 0.15 to 0.35 eV deeper than measured.", "A charge of +1 isn't counted, since its last carriers may belong to the host, and stay near the defect only in so small a cell. But it may be a real state of the defect.", "As the Fermi level rises through the gap, the defect's charge seems to go from +1 to 0, then −1. (+1/0) isn't settled, and came out 0.08 eV above the valence-band top and 1.72 eV below the conduction-band bottom. (0/−1) isn't settled, and came out 0.25 eV above the valence-band top and 1.54 eV below the conduction-band bottom.", "Counting from the valence-band top, the study from r²SCAN's energies, in the same gap, has (0/−1) at 0.06 eV. Not all of that study's levels are settled.", "At a charge of −1, it has 3 Os at 2.38 to 2.42 Å and 1 Sb at 2.64 Å, where Se had 3 Os at 2.45 to 2.50 Å and 1 Sb at 2.74 Å. At a charge of 0, with one unpaired electron, it has 3 Os at 2.36 to 2.41 Å and 1 Sb at 2.68 Å, where Se had 3 Os at 2.45 to 2.50 Å and 1 Sb at 2.74 Å. At a charge of +1, it has 3 Os at 2.34 to 2.38 Å and 1 Sb at 2.77 Å, where Se had 3 Os at 2.45 to 2.50 Å and 1 Sb at 2.74 Å."], "on_the_method": {"known_error": "Only two deep acceptors' levels were checked, which were 0.06 and 0.13 eV deeper than measured."}}, "run_times": {"this_property": ["Our DFT code, r²SCAN single point (12 atoms, 40 k-points): 10 s on 4 vCPUs (Intel Xeon).", "Our DFT code, HSE06 single point with band energies (12 atoms, 72 k-points, bands at 7 k-points): 4.8 min on 16 vCPUs (Intel Xeon).", "Our DFT code, r²SCAN single point with band energies (12 atoms, 80 k-points, bands at 4 k-points): 17 s on 4 vCPUs (Intel Xeon).", "Our DFT code, r²SCAN DFPT Γ-point phonons, permittivity and Born charges with their ground state (12 atoms, 96 k-points, further k-points of its own for the field's response): 1.8 min on 16 vCPUs (Intel Xeon).", "pydefect, finite-size charge corrections, 10 runs: 2 to 3 s each on 4 vCPUs (AMD EPYC), summing to 23 s.", "Its runs, timed or not, include those on the perfect crystal, and the semilocal search for the defect's structures."]}}